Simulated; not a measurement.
{"formula": "Ca3Al3NbSi2O14", "space_group": "P321", "property": "electronic permittivity and Born charges", "method": {"name": "HSE06 perturbation theory, with the ions held, on the structure from r²SCAN", "program": "dft", "known_error": "In our tests of HSE06 on 19 crystals without moments, the electronic permittivity was typically 2% from the measured one, and at worst 35% too low."}, "notes": ["Those differ slightly, which adds to the error of any difference between the runs, and can by itself fail a check.", "The indices and the reflectance, at normal incidence, hold well below the gap and above the vibrations, and the polarisability is by Clausius and Mossotti's relation. A single permittivity is a mean over directions, and the single index and the reflectance follow from the mean electronic permittivity. The principal indices are listed lowest first, and the birefringence is their spread.", "Tensors have x along a and y in the plane of a and b, and a Born tensor is that of the atom at its site's listed position, with a row for each direction of the field. An element's sites are numbered in the structure's order.", "The structure's stability wasn't tested in HSE06.", "The remaining notes are on the crystal's structure and ground state.", "In a wide-gap oxide of Ti, V, Nb, Ta, Mo or W, the gap in r²SCAN is typically 0 to 15% below the measured edge of absorption, by our tests."], "caution": "Some of these results are doubtful; see the notes after them.", "structure": {"cell": {"a": 8.011, "c": 4.911}, "sites": [["Ca", "3e", 0.4232, 0, 0], ["Al", "3f", 0.7435, 0, 0.5], ["Nb", "1a", 0, 0, 0], ["Si", "2d", "1/3", "2/3", 0.4558], ["O", "2d", "1/3", "2/3", 0.7812], ["O", "6g", 0.0905, 0.2269, 0.7579], ["O", "6g", 0.155, 0.6835, 0.3197]], "relaxed_in": "r²SCAN", "starting_structure": "a calculated one from the Materials Cloud three-dimensional crystals database, as copied in the data set Massive Atomic Diversity"}, "values": {"electronic_permittivity": 3.05, "refractive_index": 1.75, "principal_refractive_indices": [1.73, 1.73, 1.776], "birefringence": 0.046, "reflectance_below_the_gap": 0.074, "electronic_polarisability_Å3_per_formula_unit": 26.4, "electronic_permittivity_tensor": [[2.99, 0, 0], [0, 2.99, 0], [0, 0, 3.15]], "born_charges_e": [{"site": "Ca", "mean": 2.45, "tensor": [[2.78, 0, 0], [0, 2.34, -0.09], [0, -0.08, 2.23]]}, {"site": "Al", "mean": 2.89, "tensor": [[3.18, 0, 0], [0, 2.29, 0.38], [0, -0.27, 3.21]]}, {"site": "Nb", "mean": 5.62, "tensor": [[5.08, 0, 0], [0, 5.08, 0], [0, 0, 6.7]]}, {"site": "Si", "mean": 3.1, "tensor": [[3.08, 0.01, 0], [-0.01, 3.08, 0], [0, 0, 3.12]]}, {"site": "O1", "mean": -1.84, "tensor": [[-1.68, 0.03, 0], [-0.03, -1.68, 0], [0, 0, -2.16]]}, {"site": "O2", "mean": -2.14, "tensor": [[-1.49, 0.09, 0.2], [0.07, -2.46, 0.77], [0.21, 0.85, -2.48]]}, {"site": "O3", "mean": -1.89, "tensor": [[-2.43, 0.26, -0.08], [0.25, -1.56, -0.11], [-0.14, -0.1, -1.68]]}]}, "ground_state": {"method": "r²SCAN", "program": "dft", "energy_above_hull_meV_per_atom": 17, "magnetic_order": "none"}, "notes_on_the_results": {"notes": ["The field's k-mesh was a little too coarse. So HSE06's response is corrected by two thirds of the change that r²SCAN shows from that mesh to a converged one, since HSE06's electronic permittivity changed by about that share in our tests. Uncorrected, the mean electronic permittivity is 3.03."]}, "run_times": {"this_property": ["HSE06 single point (23 atoms, 9 k-points): 11 s on 16 vCPUs (AMD EPYC).", "HSE06 DFPT permittivity and Born charges with their ground state (23 atoms, 9 k-points): 3.0 min on 16 vCPUs (AMD EPYC).", "r²SCAN DFPT permittivity and Born charges with their ground state (23 atoms, 9 k-points): 38 s on 4 vCPUs (AMD EPYC).", "r²SCAN DFPT permittivity and Born charges with their ground state (23 atoms, 36 k-points, 36-point k-mesh for the density and further k-points of its own for the field's response): 13 s on 16 vCPUs (AMD EPYC).", "Together these used 57 vCPU-minutes."]}}